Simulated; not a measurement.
{"material": "amorphous In₅₅Ga₁₇Zn₁₇Si₁₁ oxide", "nominal_atomic_percent": {"Ga": 6.88, "In": 22.27, "O": 59.51, "Si": 4.45, "Zn": 6.88}, "how_its_cells_were_made": "The learned potential PET-MAD-S 1.6 cooled 6 melts of about 102 atoms (starting temperature 3100 to 3400 K) at 68 to 76 K/ps, with its pressure corrected to DFT's, to 45% of their starting temperature, and then to 300 K in a few ps. VASP, in r²SCAN+rVV10 without spin, then relaxed each glass's atoms and volume at 0 K. Springs kept the hot anions from pairing. So fast a quench leaves more disorder than a real glass has, and the composition may really crystallise or unmix.", "cell": "Number 3 of 6. One cell's values scatter about the glass's.", "atoms_in_the_cell": {"Ga": 7, "In": 23, "O": 62, "Si": 5, "Zn": 7}, "structure": {"method": "A learned potential's quench, last relaxed in r²SCAN+rVV10 by our DFT code.", "cubic_cell_side_angstrom": 11.01, "positions_angstrom": {"Ga": [[8.51, 1.97, 0.56], [1.58, 5.39, 7.97], [3.28, 0.98, 1.89], [5.86, 5.48, 5.45], [3.13, 3.88, 1.74], [4.59, 5.46, 10.21], [3.42, 7.2, 4.46]], "In": [[8.2, 5.45, 0.47], [5.58, 6.26, 2.27], [4.15, 3.34, 7.79], [1.25, 2.0, 7.25], [6.89, 8.12, 10.06], [2.07, 1.05, 10.11], [7.03, 0.33, 9.46], [6.37, 3.11, 3.0], [3.47, 8.17, 9.05], [10.22, 6.99, 8.76], [4.28, 0.2, 6.99], [9.0, 5.13, 3.56], [10.08, 10.66, 9.66], [9.54, 1.99, 4.01], [1.11, 4.21, 4.5], [1.85, 10.56, 4.41], [5.88, 10.71, 3.54], [0.58, 7.39, 5.26], [9.35, 10.09, 4.92], [0.11, 10.57, 1.67], [0.18, 3.14, 1.09], [7.36, 5.1, 8.45], [7.13, 2.04, 6.2]], "O": [[2.3, 3.99, 7.06], [10.22, 1.28, 1.01], [3.21, 1.38, 8.39], [9.42, 8.03, 5.21], [3.87, 0.34, 0.24], [7.44, 6.33, 4.83], [2.65, 3.29, 3.49], [3.59, 8.7, 0.16], [10.45, 5.54, 5.01], [5.55, 9.81, 9.98], [4.13, 3.71, 9.78], [4.19, 5.36, 1.01], [7.09, 8.31, 6.54], [10.56, 3.6, 3.07], [8.36, 6.58, 9.7], [8.54, 3.5, 7.79], [6.5, 4.65, 10.36], [8.91, 1.35, 9.65], [0.33, 9.6, 5.91], [10.42, 8.99, 8.32], [0.82, 6.89, 7.28], [9.34, 3.69, 0.08], [6.31, 1.55, 4.3], [2.16, 5.96, 4.81], [8.72, 6.31, 7.15], [5.28, 6.96, 9.37], [4.85, 2.32, 6.2], [7.76, 9.78, 3.56], [3.91, 0.58, 3.54], [5.2, 9.88, 5.34], [5.79, 4.77, 7.12], [8.18, 3.58, 4.92], [4.89, 7.17, 5.68], [8.22, 9.69, 9.99], [0.75, 2.5, 9.33], [8.15, 2.19, 2.38], [4.66, 2.72, 1.72], [2.76, 6.14, 9.33], [9.64, 6.31, 1.87], [7.29, 4.92, 2.28], [6.74, 1.54, 0.1], [6.98, 7.36, 1.05], [5.19, 4.82, 3.92], [6.28, 0.75, 7.63], [4.72, 9.09, 7.6], [2.09, 10.38, 2.28], [1.54, 4.7, 1.18], [5.62, 9.88, 1.63], [2.14, 9.4, 8.04], [0.89, 7.73, 2.37], [9.76, 8.93, 1.46], [0.84, 10.46, 10.69], [2.1, 2.12, 1.02], [0.02, 2.89, 5.77], [8.81, 0.88, 5.67], [0.08, 7.25, 10.85], [2.5, 0.89, 5.84], [2.32, 8.59, 4.77], [0.09, 5.08, 9.08], [4.18, 7.63, 2.88], [0.29, 0.25, 7.91], [10.78, 0.14, 3.71]], "Si": [[10.64, 7.53, 1.39], [0.65, 9.72, 7.52], [4.67, 9.93, 0.33], [5.49, 8.6, 6.28], [8.21, 7.26, 5.94]], "Zn": [[1.3, 5.74, 10.66], [9.58, 4.2, 6.31], [7.84, 8.83, 1.95], [3.77, 2.21, 4.64], [5.48, 2.9, 10.92], [9.93, 3.1, 9.17], [2.63, 8.43, 1.89]]}}, "density": {"method": "The volume that VASP's r²SCAN+rVV10 gave after the learned potential's quench.", "known_error": "It was 4% from the measured density (root mean square) in 45 oxide glasses and dense films.", "g_per_cm3": 5.87}, "thermal_conductivity": {"method": "Calculated by the harmonic theory of Allen and Feldman, in r²SCAN+rVV10 without spin, by our plane-wave PAW DFT code. That relaxed the cell's atoms again at its volume, to 0.003 eV/Å, and found its force constants by perturbation theory, at 500 eV and Γ. They were interpolated to 4×4×4 wavevectors, with the long-ranged forces of the Born charges. A mode's diffusivity sums its couplings to the others by the heat flux, and we gave that sum's delta function a Gaussian's standard deviation of 1 meV, which is four spacings of the lower half of the modes. The modes have Bose–Einstein statistics, and the structure is frozen at every temperature. Anharmonicity, the long free paths of sound waves, any electrons' heat and a film's interfaces are left out.", "known_error": "It usually reads low, and it failed its check on films. For about 55 bulk oxide glasses at room temperature, it gave a median 0.8 of the measured value, and 0.65 to 1.1 for eight in ten. About a quarter of those were measured as diffusivities, which we multiplied by our own heat capacities. For 19 oxide and nitride films the median was 0.8 too, but that range was 0.5 to 1.6, and it predicted the changes between one laboratory's films no better than assuming none. In–Zn and In–Ga–Zn oxides read 0.45 to 0.75, and no oxide of Hf or Zr could be checked. Other temperatures are nearly unchecked, and the cold values can be much lower still, as Si₃N₄'s was at 100 K.", "at_300_k_w_per_m_k": 0.743, "along_x_y_and_z_at_300_k_w_per_m_k": [0.783, 0.716, 0.729], "by_temperature_w_per_m_k": {"100 K": 0.435, "150 K": 0.563, "200 K": 0.647, "250 K": 0.704, "300 K": 0.743, "400 K": 0.79, "500 K": 0.816, "600 K": 0.831}}, "dielectric_response": {"method": "Perturbation theory in r²SCAN+rVV10 by our DFT code, on a shifted 2×2×2 mesh, with the ions' part from the harmonic modes at Γ. One soft mode can dominate that part in a cell.", "known_error": "These weren't themselves checked against measurements. In 356 oxide cells both constants were a median 2% above those of a method in VASP, whose static constant erred by about 25% against measured oxides. That one was 1.6 to 1.8 times too high for five of nine films with much La or Zr, and only 0.4 to 0.6 of the four highest measured constants, those of Nb₂O₅, SrTa₂O₆, LaLuO₃ and a bismuth borate.", "electronic_dielectric_constant": 3.95, "static_dielectric_constant": 13.6, "mean_born_charges_e": {"Ga": 2.88, "In": 3.23, "O": -2.03, "Si": 3.3, "Zn": 2.12}}, "run_times": ["r²SCAN+rVV10 relaxation, perturbation theory with a field and Allen–Feldman sums in our DFT code (104 atoms): 741 s on 16 vCPUs (AMD EPYC)."]}